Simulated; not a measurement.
{"formula": "Sc2CO", "space_group": "Pmmn", "property": "electric field gradients and quadrupole couplings", "method": {"name": "r²SCAN", "program": "dft", "known_error": "In our tests on 74 crystals, 83 quadrupole couplings of various elements lay typically 10% from the measured ones, and within 25% four times in five, though small ones can be far off."}, "notes": ["The gradients are for atoms at rest. Vzz is the tensor's principal value of largest size. A coupling is the size of eQVzz/h, for the isotope's tabulated quadrupole moment Q (Stone, IAEA, INDC(NDS)-0833, 2021). A site's number counts its element's sites in the structure's order."], "caution": "Some of these results are doubtful; see the notes after them.", "values": {"sites": {"Sc1": {"Vzz_1e21_V_per_m2": -5.0, "asymmetry": 0.02, "Vzz_axis": "along b (towards a neighbouring C)", "isotope": "45Sc", "quadrupole_coupling_size_MHz": 26.6, "highest_NQR_line_MHz": 5.7}, "Sc2": {"Vzz_1e21_V_per_m2": 4.37, "asymmetry": 0.41, "Vzz_axis": "along b (towards a neighbouring O)", "isotope": "45Sc", "quadrupole_coupling_size_MHz": 23.2, "highest_NQR_line_MHz": 4.89}, "C": {"Vzz_1e21_V_per_m2": 0.39, "asymmetry": 0.41}, "O": {"Vzz_1e21_V_per_m2": -0.57, "asymmetry": 0.59, "isotope": "17O", "quadrupole_coupling_size_MHz": 0.354, "highest_NQR_line_MHz": 0.1}}}, "structure": {"origin_choice": 2, "cell": {"a": 3.237, "b": 4.546, "c": 6.503}, "sites": [["Sc", "2a", 0.25, 0.25, 0.1176], ["Sc", "2a", 0.25, 0.25, 0.6343], ["C", "2b", 0.25, 0.75, 0.1358], ["O", "2b", 0.25, 0.75, 0.6171]], "relaxed_in": "r²SCAN", "starting_structure": "a calculated one from the Alexandria database"}, "ground_state": {"method": "r²SCAN", "program": "dft", "energy_above_hull_meV_per_atom": 24, "magnetic_order": "none"}, "notes_on_the_results": {"notes": ["At C and O, a coarser mesh of k-points may change the gradient by up to a quarter, or by 0.04 × 10²¹ V/m² where it is small.", "The remaining notes are on the crystal's structure and ground state.", "The crystal lies 24 meV per atom above another structure of this formula, one from our own calculations in space group I4_1/amd.", "The ground state's bands, in r²SCAN, touch or overlap only slightly, and that functional can close a real gap."]}, "run_times": {"this_property": ["r²SCAN single point with electric field gradients, 2 runs (8 atoms): 6 s (1,960 k-points) and 17 s (3,978 k-points) on 16 vCPUs."]}}